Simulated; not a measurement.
{"formula": "NbS4", "space_group": "C2/c", "property": "point defect", "of": {"defect": "O on S's site", "site": ["S", "8f", 0.2265, 0.3099, 0.7564]}, "method": {"name": "HSE06 supercell at one k-point, with the atoms held where r²SCAN+rVV10 left them after a search in PBEsol, and corrected for its size", "program": "VASP 6.6.1, with our DFT code for the band gap and the permittivities, and pydefect 0.10.1 for the correction", "known_error": "This sort of defect wasn't checked systematically, but donors' levels deeper than 0.1 eV were 0.3 eV from measured ones on average, and anion vacancies' 0.5 eV."}, "notes": ["Charges from +2 to −2 were calculated, in a supercell of 60 atoms whose images lie 10.5 Å apart. There, at one mean-value k-point, away from Γ, VASP relaxed 18 defect structures with PBEsol, and then, with r²SCAN+rVV10, the best at each charge that the defect held. A relaxation stops, often at its first step in the second functional, once it is predicted to gain under 4 meV more in the first or 8 meV in the second, and that gain is counted. One that runs out of steps may have up to 50 meV left. The size correction (after Kumagai and Oba) uses a static permittivity of 5.1 to 11.8 by axis. Of three sites it is on the one that is lowest at a charge of 0, by 0.14 and 0.40 eV in PBEsol. Its other charges were started only there, and on another site its levels may differ. Of the four sites that S has, only three were calculated.", "An electron that might trap itself beside it wasn't sought. Only the nearest neighbours are listed, so longer bonds may be left out."], "caution": "Some of these results are doubtful; see the notes after them.", "structure": {"cell": {"a": 13.261, "b": 10.491, "c": 7.012, "beta": 112.78}, "sites": [["Nb", "8f", 0.133, 0.2516, 0.3828], ["S", "8f", 0.0114, 0.1539, 0.019], ["S", "8f", 0.03, 0.3488, 0.0361], ["S", "8f", 0.2265, 0.3099, 0.7564], ["S", "8f", 0.2474, 0.4407, 0.5558]], "relaxed_in": "r²SCAN+rVV10", "starting_structure": "a guess, made by putting other elements into another crystal's structure, and relaxing or resizing it with learned potentials"}, "values": {"host_band_gap_eV": 1.61, "stable_charges": null, "transition_levels": [{"charges": "0/-2", "above_valence_band_eV": null, "below_conduction_band_eV": null}]}, "ground_state": {"method": "r²SCAN+rVV10", "program": "our DFT code", "energy_above_hull_meV_per_atom": 16, "magnetic_order": "none"}, "notes_on_the_results": {"notes": ["VASP then ran HSE06 on three of the defect's structures and on the perfect cell, with the atoms held. Those are the states that were stable in r²SCAN or might become so, and the hybrid hasn't tested any other charge. The valence-band top is the perfect cell's highest level, moved by r²SCAN's step from its k-point to the true top, and the gap of 1.6 eV is HSE06's by our DFT code.", "The study in r²SCAN has these doubts. At a charge of −2, but for the move of the conduction-band bottom to HSE06's, electrons are bound hardly more deeply than in the perfect crystal, if at all, and may lie on the host. So that charge isn't counted. Whether a charge more negative than 0 is stable isn't known, since that turns on an energy that this method can't give. The hybrid ran only on its structures, so a level beside a charge of −2 isn't settled here either.", "As the Fermi level rises through the gap, the defect's charge seems to go from 0 to −2. (0/−2) isn't settled, and came out 1.34 eV above the valence-band top and 0.27 eV below the conduction-band bottom. It takes more than one electron at once (negative U), and there the charge −1 lies 0.22 eV higher. No positive state was found to be stable in the gap.", "Counting from the valence-band top, the study from r²SCAN+rVV10's energies, in the same gap, has (0/−2) at 1.15 eV. Not all of that study's levels are settled.", "At a charge of 0, it has 1 S at 1.70 Å and 2 Nb at 2.20 Å, where S had 1 S at 2.06 Å and 2 Nb at 2.50 Å, and lies 0.4 Å off the site. At a charge of −2, it has 2 Nb at 2.02 Å, where S had 1 S at 2.06 Å and 2 Nb at 2.50 Å (of which 1 S is now 2.80 Å away), and lies 0.9 Å off the site, and one S atom has moved 1.3 Å towards the defect's site.", "At a charge of 0, HSE06 leaves a force of 0.8 eV/Å, net of any in the perfect cell, on an atom, so that state might gain up to some tenths of an eV by relaxing.", "That near the conduction-band bottom, and at so high a charge, (0/−2) may not lie in the gap at all, given the error of the correction for the cell's size.", "The remaining notes are on the crystal's structure and ground state.", "Learned potentials relaxed some other structures of this formula and put them higher, and DFT didn't calculate them, so one may still be lower.", "At its size, the gap in r²SCAN+rVV10 is typically 20 to 40% too narrow, by our tests, and can be under half the real one."]}, "run_times": {"this_property": ["Our DFT code, r²SCAN single point (20 atoms, 24 k-points): 9 s on 4 vCPUs (AMD EPYC).", "Our DFT code, r²SCAN single point (20 atoms, 96 k-points): 10 s on 16 vCPUs (AMD EPYC).", "Our DFT code, r²SCAN single point with band energies, 2 runs (20 atoms, 24 k-points): 12 s (bands at 68 k-points) and 13 s (bands at 54 k-points) on 16 vCPUs (AMD EPYC).", "Our DFT code, r²SCAN single point with band energies, 2 runs (20 atoms): 16 s (24 k-points, bands at 15 k-points) and 16 s (45 k-points, bands at 4 k-points) on 4 vCPUs (AMD EPYC).", "Our DFT code, HSE06 single point with band energies (20 atoms, 36 k-points, bands at 5 k-points): 2.7 min on 32 vCPUs (AMD EPYC).", "Our DFT code, r²SCAN DFPT Γ-point phonons, permittivity and Born charges with their ground state (20 atoms, 60 k-points, further k-points of its own for the field's response): 2.2 min on 16 vCPUs (AMD EPYC).", "pydefect, finite-size charge corrections, 17 runs: 2 to 4 s each on 4 vCPUs, summing to 44 s.", "Its runs, timed or not, include those on the perfect crystal, and the semilocal search for the defect's structures."]}}